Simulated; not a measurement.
{"formula": "Ti2GeSi3", "space_group": "Pmmn", "property": "dilute substitutional solute", "of": {"solute": "Fe"}, "method": {"name": "r²SCAN supercell, relaxed in a fixed cell and corrected for its strain", "program": "dft", "known_error": "In pure non-magnetic metals, plain r²SCAN missed 22 measured heats of solution by 0.13 eV on average and up to 0.5, 32 changes of volume by 0.6 Å³ and up to 3.8, with transition metals' the worst, and 18 bindings with a vacancy by 0.07 eV and up to 0.2, and all three heats at saturation were 0.3 to 0.7 eV too high; no compound was checked."}, "notes": ["Those differ slightly, which adds to the error of any difference between the runs, and can by itself fail a check.", "One atom of Fe took the place of one of Si or Ge or Ti in a supercell of 96 atoms that repeats every 10.1 Å, and the atoms were relaxed in the fixed cell. Each of six unlike sites was calculated.", "No site between the atoms was calculated. Each relaxation kept its starting symmetry, so a lower form with less would have been missed. Zero-point motion and the entropy of vibrations are left out.", "An element's sites are numbered in the order in which the structure lists them."], "structure": {"origin_choice": 2, "cell": {"a": 3.553, "b": 3.582, "c": 13.816}, "sites": [["Ti", "2a", 0.25, 0.25, 0.1443], ["Ti", "2b", 0.25, 0.75, 0.3567], ["Ge", "2a", 0.25, 0.25, 0.8074], ["Si", "2a", 0.25, 0.25, 0.4999], ["Si", "2b", 0.25, 0.75, 0], ["Si", "2b", 0.25, 0.75, 0.6856]], "relaxed_in": "r²SCAN", "starting_structure": "an ordered model of a disordered alloy, made by putting other elements into a structure from the Materials Project or the Crystallography Open Database and relaxing it with the learned potential PET-OMat"}, "values": {"replaces": "Si", "site": ["Si", "2b", 0.25, 0.75, 0.6856], "heat_of_solution_from_its_element_eV": 0.34, "chemical_potential_of_the_replaced_atom_for_that_heat_from_its_element_eV": -0.05, "heat_of_solution_at_saturation_eV": 1.1, "change_of_volume_Å3_per_solute_atom": -0.1, "solute_moment_μB": 2.7}, "ground_state": {"method": "r²SCAN", "program": "dft", "energy_above_hull_meV_per_atom": 38, "magnetic_order": "none"}, "notes_on_the_results": {"notes": ["Its heat of solution on Si3 is 0.34 eV, counted from ferromagnetic bcc Fe (space group Im-3m). That is for the growth of the host that favours the solute most, with a chemical potential, counted from the element at 0 K, of −0.05 eV for Si, in equilibrium with elemental Ge and solid TiSi from the Materials Project. It would be 0.40 eV on Si1, 0.40 eV on Ge, 0.85 eV on Si2, 1.12 eV on Ti2 and 1.21 eV on Ti1, in the growth that favours each. At saturation the heat on Si3 is 1.10 eV, with chemical potentials, counted from the elements at 0 K, of −0.75 eV for Fe and −0.05 eV for Si, in equilibrium with elemental Ge, solid TiSi from the Materials Project and solid FeSi₂ from the Materials Project. The higher that is, the less dissolves. The host lies 38 meV per atom above its competing phases, which set the chemical potentials. Its own atoms' are on average that much higher, and one element's may be several times that, which would shift the heats. r²SCAN puts the magnetic metal Fe too low in energy beside many of its compounds, so a heat that is counted from it may be some tenths of an eV too high, above all where the solute loses its moment.", "Relaxing moves the nearest atoms: 2 Ge by 0.23 Å inwards on average; 6 Ti by 0.05 Å outwards on average. By the cell's stress and the host's bulk modulus, each atom of Fe would hardly change the crystal's volume, by −0.1 Å³. The Fe has a moment of 2.74 μB. A real solute's may fluctuate or be screened, which this calculation can't show, and its size and heat depend on it. The cell has a net moment of 3.33 μB, along the solute's."]}, "run_times": {"this_property": ["Choice of a supercell: 3 s on 16 vCPUs (AMD EPYC).", "r²SCAN single point, 12 runs: from 12 s (12 atoms, 864 k-points) to 9.3 min (96 atoms, 108 k-points, spin-polarised) on 16 vCPUs (AMD EPYC), summing to 36 min.", "r²SCAN relaxation in a fixed cell, 18 runs (96 atoms, 16 k-points): from 50 s (4 steps) to 10 min (spin-polarised, 7 steps) on 16 vCPUs, summing to 51 min.", "r²SCAN single point, 3 runs (96 atoms, 108 k-points, spin-polarised): 65 min to 1.9 h each on 16 vCPUs (AMD EPYC), summing to 4.4 h.", "Together these used 93 vCPU-hours.", "Its runs, timed or not, include those on the perfect crystal, but not any shared ones behind its elements' energies and its competing phases."]}}